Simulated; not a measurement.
{"formula": "RbAuI3", "space_group": "C2/m", "property": "dielectric response", "method": {"name": "r²SCAN perturbation theory for the field, and r²SCAN+rVV10 finite displacements for the vibrations, at 0 K", "program": "dft", "known_error": "In our tests against measurements, in r²SCAN, electronic permittivities over 5, in transition metals' compounds, were typically 16% too high (12 crystals), and static ones under 20 in those compounds were 13% off (10, mostly measured at room temperature)."}, "notes": ["In our tests on crystals that have gaps under 1.5 eV and no Pb or Bi, the electronic permittivity was up to 40% off.", "The indices and the reflectance, at normal incidence, hold well below the gap and above the vibrations, and the polarisability is by Clausius and Mossotti's relation. A single permittivity is a mean over directions, and the single index and the reflectance follow from the mean electronic permittivity. The principal indices are listed lowest first, and the birefringence is their spread.", "Tensors have x along a and y in the plane of a and b, and a Born tensor is that of the atom at its site's listed position, with a row for each direction of the field. An element's sites are numbered in the structure's order.", "The listed frequencies are harmonic, at Γ and transverse, with each degenerate set given once. Stability away from Γ wasn't calculated.", "The values leave out spin–orbit coupling."], "caution": "Some of these results are doubtful; see the notes after them.", "values": {"static_permittivity": 13.5, "electronic_permittivity": 8.91, "ionic_permittivity": 4.63, "refractive_index": 2.99, "principal_refractive_indices": [2.11, 3.186, 3.484], "birefringence": 1.374, "reflectance_below_the_gap": 0.248, "electronic_polarisability_Å3_per_formula_unit": 34.4, "static_permittivity_tensor": [[9.86, 0, -4.5], [0, 17.3, 0], [-4.5, 0, 13.5]], "electronic_permittivity_tensor": [[6.54, 0, -3.42], [0, 10.2, 0], [-3.42, 0, 10.0]], "born_charges_e": [{"site": "Rb", "mean": 1.28, "tensor": [[1.38, 0, 0.01], [0, 1.36, 0], [-0.07, 0, 1.12]]}, {"site": "Au1", "mean": -0.36, "tensor": [[1.45, 0, 1.5], [0, -0.92, 0], [0.39, 0, -1.6]]}, {"site": "Au2", "mean": 1.2, "tensor": [[1.35, 0, 0.08], [0, 1.76, 0], [-1.28, 0, 0.49]]}, {"site": "I1", "mean": -1.23, "tensor": [[-1.47, 0, 0.25], [0, -1.09, 0], [-0.1, 0, -1.13]]}, {"site": "I2", "mean": -0.24, "tensor": [[-0.65, 0.24, -0.53], [0.72, -0.35, 0.27], [0.31, -0.39, 0.29]]}], "infrared_active_frequencies_cm-1": [35, 42, 45, 46, 48, 53, 55, 57, 71, 73, 83, 92, 177, 179, 192], "permittivity_that_each_adds": [1.96, 0.46, 0.16, 0.95, 0.0, 0.01, 0.18, 0.09, 0.5, 0.14, 0.05, 0.05, 0.02, 0.02, 0.05], "other_optical_frequencies_cm-1": [24, 31, 35, 37, 43, 47, 55, 73, 83, 106, 127, 153], "highest_polar_longitudinal_frequency_cm-1": 195}, "structure": {"cell": {"a": 13.411, "b": 7.923, "c": 8.559, "beta": 119.11}, "sites": [["Rb", "4i", 0.2265, 0, 0.7223], ["Au", "2a", 0, 0, 0], ["Au", "2d", 0, 0.5, 0.5], ["I", "4i", 0.2221, 0, 0.1485], ["I", "8j", 0.0355, 0.2625, 0.3094]], "relaxed_in": "r²SCAN+rVV10", "starting_structure": "a measured one from the Crystallography Open Database"}, "ground_state": {"method": "r²SCAN+rVV10", "program": "dft", "energy_above_hull_meV_per_atom": 0, "magnetic_order": "none"}, "notes_on_the_results": {"notes": ["The least direct gap is only 0.65 eV in r²SCAN+rVV10, whose gaps are usually too narrow, so the electronic permittivity and the figures that grow with it may be too large. In our tests r²SCAN's ε∞ was 7% above measurement in GaAs, but 29% in Cu₂O, whose band edge has d states.", "Of the 4.63 that the ions add to the mean permittivity, 1.96 comes from the vibration at 35 cm⁻¹ (kinetic energy 36% Rb, 34% Au and 30% I), 0.95 from that at 46 cm⁻¹ (73% Au and 20% I) and 0.50 from that at 71 cm⁻¹ (57% I, 26% Rb and 18% Au). The polar vibrations' mean frequency, weighted by what each adds and taken over inverse squares, is 42 cm⁻¹.", "The lowest optical vibration's kinetic energy is 80% I and 20% Rb, and the highest one's 52% Au and 48% I.", "The structure's symmetry forbids piezoelectricity.", "The remaining notes are on the crystal's structure and ground state.", "In our tests on compounds of Rh, Ir, Pd, Pt or Au with oxygen or a halogen, so narrow a gap in r²SCAN+rVV10 was typically 45 to 65% narrower than HSE06's, which may itself be too wide."]}, "run_times": {"this_property": ["r²SCAN+rVV10 finite-difference Γ-point phonons with their ground state (10 atoms, 100 k-points): 5.2 min on 16 vCPUs (Intel Xeon).", "r²SCAN DFPT permittivity and Born charges with their ground state (10 atoms, 100 k-points, 288-point k-mesh for the density and further k-points of its own for the field's response): 4.2 min on 16 vCPUs (AMD EPYC).", "Together these used 2.5 vCPU-hours."]}}